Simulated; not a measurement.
{"formula": "K2Cd(CN)4", "space_group": "Fd-3m", "property": "relaxed structure and ground state", "method": {"name": "r²SCAN+rVV10", "program": "dft", "in_general": "The crystal is relaxed with density functional theory in a plane-wave PAW code, using r²SCAN+rVV10, with spin. That is r²SCAN, a meta-GGA functional, with the nonlocal rVV10 term for dispersion forces. DFT starts from a learned potential's guess (PET-MAD or PET-OMat) where that lies near the starting structure, and from the starting structure too where the guess goes far. A few collinear magnetic orders are tried wherever a moment survives, and the relaxation keeps the starting symmetry unless such an order lowers it. All this is at 0 K, for perfectly ordered crystals, without zero-point energy, spin–orbit coupling or a Hubbard U."}, "values": {"volume_Å3_per_atom": 23.63, "density_g_per_cm3": 1.88, "formation_energy_eV_per_atom": -0.107, "cohesive_energy_eV_per_atom": 4.94, "band_gap_eV": 6.42, "least_direct_gap_eV": 6.5, "magnetic_order": "none"}, "structure": {"origin_choice": 2, "cell": {"a": 12.763}, "sites": [["K", "16c", 0, 0, 0], ["Cd", "8b", 0.375, 0.375, 0.375], ["C", "32e", 0.2753, 0.2753, 0.2753], ["N", "32e", 0.2227, 0.2227, 0.2227]], "relaxed_in": "r²SCAN+rVV10", "starting_structure": "a calculated one from the Materials Project", "before_relaxation": {"space_group": "Fd-3m", "origin_choice": 2, "cell": {"a": 13.063}, "sites": [["K", "16c", 0, 0, 0], ["Cd", "8b", 0.375, 0.375, 0.375], ["C", "32e", 0.2767, 0.2767, 0.2767], ["N", "32e", 0.2249, 0.2249, 0.2249]]}}, "notes_on_the_results": {"notes": ["Relaxed K₂Cd(CN)₄: space group Fd-3m, 22 atoms in the primitive cell, 23.63 Å³ per atom, 1.88 g/cm³", "Neighbours: K has 6 N at 2.88 Å [KN₆ octahedron, angles 75 to 105°]. Cd has 4 C at 2.20 Å [CdC₄ tetrahedron]. C has 1 N at 1.16 Å and 1 Cd at 2.20 Å (N–C–Cd 180°). N has 1 C at 1.16 Å and 3 K at 2.88 Å.", "Formation energy: −0.107 eV per atom, from bcc K (space group Im-3m), hcp Cd (space group P6_3/mmc), graphite (space group P6_3/mmc) and N₂ molecules.", "Magnetism: no moments survive from a start with parallel spins.", "Band gap (r²SCAN+rVV10): 6.42 eV, indirect, from X to Γ. The least direct gap is 6.50 eV, at X."]}, "run_times": {"this_calculation": ["The learned potential PET-MAD, first guess at the structure, which DFT may not use (22 atoms): 13 s on 4 vCPUs (AMD EPYC).", "r²SCAN+rVV10 single point, 2 runs (22 atoms): 15 s (4×4×4 k-mesh) and 44 s (16 k-points, spin-polarised) on 4 vCPUs (Intel Xeon).", "r²SCAN+rVV10 relaxation (22 atoms, 16 k-points, 5 steps): 20 s on 4 vCPUs (Intel Xeon).", "r²SCAN+rVV10 single point with band energies, 2 runs (22 atoms, 16 k-points): 7 s (bands at 18 k-points) and 10 s (bands at 22 k-points) on 16 vCPUs.", "r²SCAN+rVV10 single point with band energies (22 atoms, 16 k-points, bands at 6 k-points): 9 s on 4 vCPUs (Intel Xeon).", "Together these used 11 vCPU-minutes."]}}